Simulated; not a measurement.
{"material": "amorphous Zn₃₃Sn₂₆In₂₁Ga₂₀ oxide", "nominal_atomic_percent": {"Ga": 8.11, "In": 8.52, "O": 59.43, "Sn": 10.55, "Zn": 13.39}, "how_its_cells_were_made": "The learned potential PET-MAD-S 1.6 cooled 6 melts of about 97 atoms (starting temperature 3400 to 4100 K) at 74 to 240 K/ps, with its pressure corrected to DFT's, to 45% of their starting temperature, and then to 300 K in a few ps. VASP, in r²SCAN+rVV10 without spin, then relaxed each glass's atoms and volume at 0 K. Springs kept the hot anions from pairing. So fast a quench leaves more disorder than a real glass has, and the composition may really crystallise or unmix.", "cell": "Number 3 of 6. One cell's values scatter about the glass's.", "atoms_in_the_cell": {"Ga": 8, "In": 8, "O": 57, "Sn": 10, "Zn": 13}, "structure": {"method": "A learned potential's quench, last relaxed in r²SCAN+rVV10 by our DFT code.", "cubic_cell_side_angstrom": 10.553, "positions_angstrom": {"Ga": [[8.11, 7.69, 3.96], [9.6, 6.6, 10.46], [3.77, 5.84, 8.83], [4.01, 10.16, 4.39], [10.44, 1.16, 0.36], [1.43, 0.07, 6.24], [7.91, 9.73, 9.45], [7.22, 1.87, 10.46]], "In": [[1.27, 7.71, 4.18], [9.55, 10.54, 4.13], [8.73, 5.51, 5.78], [6.17, 5.12, 1.02], [2.15, 6.7, 1.23], [2.89, 1.35, 9.24], [1.35, 2.19, 3.54], [2.31, 9.9, 1.72]], "O": [[8.94, 8.42, 0.19], [7.93, 1.3, 3.36], [4.32, 5.1, 7.24], [5.65, 0.01, 6.61], [5.27, 2.89, 5.99], [0.14, 5.71, 1.2], [3.49, 9.94, 8.86], [10.24, 3.43, 3.71], [1.85, 5.91, 3.35], [4.39, 2.46, 8.35], [0.23, 1.31, 5.26], [2.1, 1.68, 7.14], [2.8, 0.7, 3.29], [2.22, 3.53, 1.94], [7.8, 4.02, 4.29], [2.92, 8.34, 0.29], [10.43, 6.71, 6.56], [7.17, 6.8, 5.24], [8.75, 0.66, 10.33], [5.28, 0.96, 3.79], [8.18, 8.61, 7.99], [2.37, 5.28, 10.08], [8.24, 9.12, 2.69], [0.7, 9.69, 7.7], [4.46, 6.05, 4.46], [3.56, 0.8, 0.62], [1.06, 2.33, 9.63], [5.32, 5.96, 9.77], [7.33, 3.43, 1.05], [3.09, 9.84, 5.9], [9.63, 3.83, 6.89], [8.52, 9.12, 5.28], [5.52, 7.73, 7.28], [10.2, 4.91, 9.33], [3.25, 8.58, 3.4], [2.72, 3.44, 4.78], [5.11, 3.46, 2.88], [6.47, 0.47, 9.19], [9.67, 6.67, 4.0], [0.08, 0.47, 2.29], [0.55, 9.33, 5.06], [7.24, 2.86, 8.87], [0.92, 8.27, 2.16], [6.17, 0.94, 1.17], [7.83, 6.1, 10.32], [6.41, 8.6, 9.94], [7.53, 5.58, 7.56], [10.04, 2.85, 1.02], [6.78, 6.68, 2.46], [1.82, 4.31, 7.51], [0.4, 7.39, 9.44], [5.43, 9.01, 1.74], [7.62, 1.78, 6.0], [2.61, 7.19, 8.12], [5.74, 9.02, 4.3], [0.99, 10.25, 10.52], [4.16, 5.97, 1.83]], "Sn": [[6.45, 2.56, 4.43], [6.6, 10.36, 2.76], [6.79, 7.02, 8.71], [6.21, 1.7, 7.53], [1.8, 8.85, 9.2], [0.94, 3.99, 0.28], [3.44, 3.35, 6.71], [0.92, 5.97, 8.06], [4.97, 7.49, 3.11], [3.49, 4.64, 3.35]], "Zn": [[9.81, 8.6, 6.79], [4.4, 1.82, 2.02], [8.66, 3.11, 2.46], [6.83, 9.07, 6.24], [10.52, 5.2, 3.12], [7.2, 7.94, 1.04], [5.0, 9.99, 10.45], [8.5, 4.21, 8.56], [10.0, 9.26, 1.48], [4.35, 9.29, 7.29], [9.26, 2.68, 5.38], [5.52, 6.11, 6.09], [0.55, 2.82, 7.61]]}}, "density": {"method": "The volume that VASP's r²SCAN+rVV10 gave after the learned potential's quench.", "known_error": "It was 4% from the measured density (root mean square) in 45 oxide glasses and dense films.", "g_per_cm3": 6.25}, "thermal_conductivity": {"method": "Calculated by the harmonic theory of Allen and Feldman, in r²SCAN+rVV10 without spin, by our plane-wave PAW DFT code. That relaxed the cell's atoms again at its volume, to 0.003 eV/Å, and found its force constants by perturbation theory, at 500 eV and Γ. They were interpolated to 4×4×4 wavevectors, with the long-ranged forces of the Born charges. A mode's diffusivity sums its couplings to the others by the heat flux, and we gave that sum's delta function a Gaussian's standard deviation of 1 meV, which is four spacings of the lower half of the modes. The modes have Bose–Einstein statistics, and the structure is frozen at every temperature. Anharmonicity, the long free paths of sound waves, any electrons' heat and a film's interfaces are left out.", "known_error": "It usually reads low, and it failed its check on films. For about 55 bulk oxide glasses at room temperature, it gave a median 0.8 of the measured value, and 0.65 to 1.1 for eight in ten. About a quarter of those were measured as diffusivities, which we multiplied by our own heat capacities. For 19 oxide and nitride films the median was 0.8 too, but that range was 0.5 to 1.6, and it predicted the changes between one laboratory's films no better than assuming none. In–Zn and In–Ga–Zn oxides read 0.45 to 0.75, and no oxide of Hf or Zr could be checked. Other temperatures are nearly unchecked, and the cold values can be much lower still, as Si₃N₄'s was at 100 K.", "at_300_k_w_per_m_k": 0.883, "along_x_y_and_z_at_300_k_w_per_m_k": [0.906, 0.897, 0.845], "by_temperature_w_per_m_k": {"100 K": 0.482, "150 K": 0.646, "200 K": 0.757, "250 K": 0.832, "300 K": 0.883, "400 K": 0.944, "500 K": 0.978, "600 K": 0.997}}, "dielectric_response": {"method": "Perturbation theory in r²SCAN+rVV10 by our DFT code, on a shifted 2×2×2 mesh, with the ions' part from the harmonic modes at Γ. One soft mode can dominate that part in a cell.", "known_error": "These weren't themselves checked against measurements. In 356 oxide cells both constants were a median 2% above those of a method in VASP, whose static constant erred by about 25% against measured oxides. That one was 1.6 to 1.8 times too high for five of nine films with much La or Zr, and only 0.4 to 0.6 of the four highest measured constants, those of Nb₂O₅, SrTa₂O₆, LaLuO₃ and a bismuth borate.", "electronic_dielectric_constant": 4.2, "static_dielectric_constant": 16.4, "mean_born_charges_e": {"Ga": 3.05, "In": 3.28, "O": -2.09, "Sn": 3.99, "Zn": 2.2}}, "notes_on_the_results": {"remarks": ["1 of the 6 melts showed Bragg peaks at first, and ended amorphous only when cooled again, faster."]}, "run_times": ["r²SCAN+rVV10 relaxation, perturbation theory with a field and Allen–Feldman sums in our DFT code (96 atoms): 567 s on 16 vCPUs (AMD EPYC)."]}